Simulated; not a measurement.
{"series": "Ions by the loss of OH from MoOₙ(OH), in the gas", "what_changes": "the number of O ligands, n", "about": "These values are gathered from the members' own records, and the series may have further members that aren't given here. A pair of members is compared in the methods that have both. The methods disagree on it if two put it in opposite orders, each by more than any stated margin, and it's otherwise too close to tell if one is within that margin. Signs are counted likewise. A percentage is null where the mean size is within the margin. Agreement between methods doesn't show that they're right.", "quantities": [{"quantity": "the threshold at 0 K of dissociative attachment, with the electron on what is lost, in eV", "methods_and_checks": ["A threshold is the least energy that an electron has to bring for the parts at rest, with no barrier or resonance calculated, and a negative one means that the step gives out energy. Single points in PySCF, in a triple-zeta basis with diffuse functions (quadruple zeta for CCSD(T)), on ωB97X-D3(BJ) structures, with a shared spin–orbit shift and, unless the value is vertical, zero-point energy. A member may never have been made. Each ion has the lowest form that any start reached. Other isomers weren't searched for, and may lie lower. Thresholds of attachment aren't checked against measurements."], "members": [{"member": "e⁻ + Mo(OH) → Mo + OH⁻", "ωB97M-V": 1.91, "PBE0-D3(BJ)": 1.89, "r²SCAN-D4": 1.93, "B2GP-PLYP-D3(BJ)": 1.91, "CCSD(T)": 1.8}, {"member": "e⁻ + MoO(OH) → MoO + OH⁻", "ωB97M-V": 3.25, "PBE0-D3(BJ)": 3.24, "r²SCAN-D4": 3.27, "B2GP-PLYP-D3(BJ)": 3.3, "CCSD(T)": 3.25}, {"member": "e⁻ + MoO2(OH) → MoO2 + OH⁻", "ωB97M-V": 3.15, "PBE0-D3(BJ)": 3.19, "r²SCAN-D4": 3.25, "B2GP-PLYP-D3(BJ)": 3.17, "CCSD(T)": 3.16}], "agreement": {"margin": 0.05, "all methods": {"on_each_member's_sign": {"agree": 3, "disagree": 0}, "on_each_pair's_order": {"agree": 2, "disagree": 0, "too_close_to_tell": 1}}, "PBE0-D3(BJ) against ωB97M-V": {"on_each_member's_sign": {"agree": 3, "disagree": 0}, "on_each_pair's_order": {"agree": 2, "disagree": 0, "too_close_to_tell": 1}, "mean_difference": 0.00333, "mean_absolute_difference_as_percent_of_the_mean_size": 0.8, "mean_absolute_difference_in_changes_between_members_as_percent_of_their_mean_size": 4.5}, "r²SCAN-D4 against ωB97M-V": {"on_each_member's_sign": {"agree": 3, "disagree": 0}, "on_each_pair's_order": {"agree": 2, "disagree": 0, "too_close_to_tell": 1}, "mean_difference": 0.0467, "mean_absolute_difference_as_percent_of_the_mean_size": 1.7, "mean_absolute_difference_in_changes_between_members_as_percent_of_their_mean_size": 6.0}, "B2GP-PLYP-D3(BJ) against ωB97M-V": {"on_each_member's_sign": {"agree": 3, "disagree": 0}, "on_each_pair's_order": {"agree": 3, "disagree": 0}, "mean_difference": 0.0233, "mean_absolute_difference_as_percent_of_the_mean_size": 0.8, "mean_absolute_difference_in_changes_between_members_as_percent_of_their_mean_size": 3.7}, "CCSD(T) against ωB97M-V": {"on_each_member's_sign": {"agree": 3, "disagree": 0}, "on_each_pair's_order": {"agree": 3, "disagree": 0}, "mean_difference": -0.0333, "mean_absolute_difference_as_percent_of_the_mean_size": 1.4, "mean_absolute_difference_in_changes_between_members_as_percent_of_their_mean_size": 9.0}}}, {"quantity": "the threshold at 0 K of dissociative ionisation, in eV", "methods_and_checks": ["A threshold is the least energy that an electron has to bring for the parts at rest, with no barrier or resonance calculated, and a negative one means that the step gives out energy. Single points in PySCF, in a triple-zeta basis with diffuse functions (quadruple zeta for CCSD(T)), on ωB97X-D3(BJ) structures, with a shared spin–orbit shift and, unless the value is vertical, zero-point energy. A member may never have been made. Each ion has the lowest form that any start reached. Other isomers weren't searched for, and may lie lower. The check that follows covers only the members that are marked as within it. On 16 measured thresholds of dissociative ionisation (of halomethanes, three hydrides and three carbonyls), ωB97M-V is off by a mean of 0.25 eV (2.1%), which passes the limit of 3% that was set beforehand, as do its trends."], "members": [{"member": "e⁻ + Mo(OH) → Mo⁺ + OH + 2 e⁻", "ωB97M-V": 10.53, "PBE0-D3(BJ)": 10.67, "r²SCAN-D4": 11.01, "B2GP-PLYP-D3(BJ)": 10.62, "CCSD(T)": 10.66}, {"member": "e⁻ + MoO(OH) → MoO⁺ + OH + 2 e⁻", "note": "The methods disagree on the spin of MoO⁺: the doublet is lower in ωB97M-V, by up to 0.10 eV. The relaxed MoO⁺ is taken as the quartet in every method.", "ωB97M-V": 12.49, "PBE0-D3(BJ)": 12.45, "r²SCAN-D4": 12.56, "B2GP-PLYP-D3(BJ)": 12.42, "CCSD(T)": 12.44}, {"member": "e⁻ + MoO2(OH) → MoO2⁺ + OH + 2 e⁻", "note": "In the reference determinant of B2GP-PLYP-D3(BJ), MoO2⁺ is a mixture of spins (⟨S²⟩ is 0.91, against 0.75 for a pure doublet), which makes B2GP-PLYP-D3(BJ) less sure.", "ωB97M-V": 13.48, "PBE0-D3(BJ)": 13.45, "r²SCAN-D4": 13.51, "B2GP-PLYP-D3(BJ)": 13.51, "CCSD(T)": 13.4}], "agreement": {"margin": 0.05, "all methods": {"on_each_member's_sign": {"agree": 3, "disagree": 0}, "on_each_pair's_order": {"agree": 3, "disagree": 0}}, "PBE0-D3(BJ) against ωB97M-V": {"on_each_member's_sign": {"agree": 3, "disagree": 0}, "on_each_pair's_order": {"agree": 3, "disagree": 0}, "mean_difference": 0.0233, "mean_absolute_difference_as_percent_of_the_mean_size": 0.6, "mean_absolute_difference_in_changes_between_members_as_percent_of_their_mean_size": 6.1}, "r²SCAN-D4 against ωB97M-V": {"on_each_member's_sign": {"agree": 3, "disagree": 0}, "on_each_pair's_order": {"agree": 3, "disagree": 0}, "mean_difference": 0.193, "mean_absolute_difference_as_percent_of_the_mean_size": 1.6, "mean_absolute_difference_in_changes_between_members_as_percent_of_their_mean_size": 15.3}, "B2GP-PLYP-D3(BJ) against ωB97M-V": {"on_each_member's_sign": {"agree": 3, "disagree": 0}, "on_each_pair's_order": {"agree": 3, "disagree": 0}, "mean_difference": 0.0167, "mean_absolute_difference_as_percent_of_the_mean_size": 0.5, "mean_absolute_difference_in_changes_between_members_as_percent_of_their_mean_size": 5.4}, "CCSD(T) against ωB97M-V": {"on_each_member's_sign": {"agree": 3, "disagree": 0}, "on_each_pair's_order": {"agree": 3, "disagree": 0}, "mean_difference": 0.0, "mean_absolute_difference_as_percent_of_the_mean_size": 0.7, "mean_absolute_difference_in_changes_between_members_as_percent_of_their_mean_size": 7.1}}}, {"quantity": "the threshold at 0 K of dissociative attachment, with the electron on what remains, in eV", "methods_and_checks": ["A threshold is the least energy that an electron has to bring for the parts at rest, with no barrier or resonance calculated, and a negative one means that the step gives out energy. Single points in PySCF, in a triple-zeta basis with diffuse functions (quadruple zeta for CCSD(T)), on ωB97X-D3(BJ) structures, with a shared spin–orbit shift and, unless the value is vertical, zero-point energy. A member may never have been made. Each ion has the lowest form that any start reached. Other isomers weren't searched for, and may lie lower. Thresholds of attachment aren't checked against measurements."], "members": [{"member": "e⁻ + Mo(OH) → Mo⁻ + OH", "ωB97M-V": 3.0, "PBE0-D3(BJ)": 3.12, "r²SCAN-D4": 3.21, "B2GP-PLYP-D3(BJ)": 3.08, "CCSD(T)": 2.88}, {"member": "e⁻ + MoO(OH) → MoO⁻ + OH", "note": "The methods disagree on the spin of MoO⁻: the sextet is lower in PBE0-D3(BJ) and r²SCAN-D4, by up to 0.23 eV. The relaxed MoO⁻ is taken as the quartet in every method.", "ωB97M-V": 3.77, "PBE0-D3(BJ)": 3.9, "r²SCAN-D4": 4.0, "B2GP-PLYP-D3(BJ)": 3.98, "CCSD(T)": 3.79}, {"member": "e⁻ + MoO2(OH) → MoO2⁻ + OH", "ωB97M-V": 2.77, "PBE0-D3(BJ)": 2.71, "r²SCAN-D4": 2.89, "B2GP-PLYP-D3(BJ)": 3.03, "CCSD(T)": 2.87}], "agreement": {"margin": 0.05, "all methods": {"on_each_member's_sign": {"agree": 3, "disagree": 0}, "on_each_pair's_order": {"agree": 2, "disagree": 0, "too_close_to_tell": 1}}, "PBE0-D3(BJ) against ωB97M-V": {"on_each_member's_sign": {"agree": 3, "disagree": 0}, "on_each_pair's_order": {"agree": 3, "disagree": 0}, "mean_difference": 0.0633, "mean_absolute_difference_as_percent_of_the_mean_size": 3.2, "mean_absolute_difference_in_changes_between_members_as_percent_of_their_mean_size": 19.0}, "r²SCAN-D4 against ωB97M-V": {"on_each_member's_sign": {"agree": 3, "disagree": 0}, "on_each_pair's_order": {"agree": 3, "disagree": 0}, "mean_difference": 0.187, "mean_absolute_difference_as_percent_of_the_mean_size": 5.9, "mean_absolute_difference_in_changes_between_members_as_percent_of_their_mean_size": 11.0}, "B2GP-PLYP-D3(BJ) against ωB97M-V": {"on_each_member's_sign": {"agree": 3, "disagree": 0}, "on_each_pair's_order": {"agree": 2, "disagree": 0, "too_close_to_tell": 1}, "mean_difference": 0.183, "mean_absolute_difference_as_percent_of_the_mean_size": 5.8, "mean_absolute_difference_in_changes_between_members_as_percent_of_their_mean_size": 18.0}, "CCSD(T) against ωB97M-V": {"on_each_member's_sign": {"agree": 3, "disagree": 0}, "on_each_pair's_order": {"agree": 2, "disagree": 0, "too_close_to_tell": 1}, "mean_difference": 0.0, "mean_absolute_difference_as_percent_of_the_mean_size": 2.5, "mean_absolute_difference_in_changes_between_members_as_percent_of_their_mean_size": 22.0}}}]}